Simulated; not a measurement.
{"formula": "Ca2CrVO6", "space_group": "P2_1/c", "property": "effective masses", "method": {"name": "r²SCAN+U without spin–orbit coupling or phonons, as the bare bands' conductivity masses, averaged over each edge's carriers at 300 K", "program": "The DFT code and BoltzTraP2 26.3.1"}, "notes": ["A carrier's mass is the harmonic mean over directions.", "The distance to the next band is the least at one k-point, among the states within 0.1 eV of the edge.", "The moments are held in their order, which a real crystal may have lost at 300 K. Another order, even of nearly the same energy, can halve or double a heavy mass.", "Values are capped at 50 mₑ. A heavier mass is only rough, and the interpolation's noise can make it far too light.", "These masses can depend strongly on the U, and with the same U two codes differed by a quarter in one of our tests. Real carriers in such a crystal may hop as small polarons, which are left out.", "Coordinates of k are in the reciprocal axes of the conventional cell.", "The remaining notes are on the crystal's structure and ground state.", "In our tests on oxides, the gap in r²SCAN with a U missed measured ones by 0.5 eV on average, and was about as often too wide as too narrow.", "r²SCAN+U can choose the wrong magnetic order, or give one to a crystal that really has none."], "caution": "Some of these results are doubtful; see the notes after them.", "values": {"electron_mass_mₑ": 1.2, "electron_masses_by_direction_mₑ": {"along b": 0.72, "along a": 0.89, "normal to the ab plane": "over 50"}, "electron_density_of_states_mass_mₑ": 2.3, "effective_density_of_conduction_states_at_300_K_per_cm3": 8.6e+19, "conduction_bottom_at": "Γ", "distance_to_the_next_conduction_band_of_its_spin_eV": 0.17, "hole_mass_mₑ": 3.9, "hole_masses_by_direction_mₑ": {"along a": 2.5, "along b": 2.7, "normal to the ab plane": "over 50"}, "hole_density_of_states_mass_mₑ": 5.1, "effective_density_of_valence_states_at_300_K_per_cm3": 2.9e+20, "valence_top_at": "zone-boundary point k = (0.5, 0.5, 0)", "distance_to_the_next_valence_band_of_its_spin_eV": 0.2}, "structure": {"cell": {"a": 5.29, "b": 5.354, "c": 9.18, "beta": 125.14}, "sites": [["Ca", "4e", 0.2569, 0.0397, 0.7495], ["Cr", "2a", 0, 0, 0], ["V", "2d", 0.5, 0, 0.5], ["O", "4e", 0.1872, 0.014, 0.2559], ["O", "4e", 0.2522, 0.7057, 0.0352], ["O", "4e", 0.332, 0.2174, 0.0364]], "relaxed_in": "r²SCAN+U (U = 1 eV on Cr and 1 eV on V)", "starting_structure": "a calculated one from the Alexandria database"}, "ground_state": {"method": "r²SCAN+U", "program": "dft", "energy_above_hull_meV_per_atom": 41, "magnetic_order": "antiferromagnetic"}, "notes_on_the_results": {"notes": ["Electrons, whose edge lies at Γ: 0.72 mₑ along b, 0.89 along a and 150 normal to the ab plane, with a harmonic mean of 1.19. Their density-of-states mass, with all bands and valleys, is 2.28 mₑ. At the edge's own wavevector, the next band of its spin lies 0.25 eV higher. Among the states within 0.1 eV of the edge, that vertical distance falls to about 0.17 eV.", "Holes, whose edge lies at the zone-boundary point k = (0.5, 0.5, 0): 2.49 mₑ along a, 2.73 along b and 100 normal to the ab plane, with a harmonic mean of 3.86. Their density-of-states mass, with all bands and valleys, is 5.12 mₑ. At the edge's own wavevector, the next band of its spin lies 0.30 eV lower. Among the states within 0.1 eV of the edge, that vertical distance falls to about 0.20 eV.", "The gap of these bands, 0.98 eV, is well under HSE06's, 2.02, but HSE06 can overstate the gaps of such compounds, so either may be the nearer."], "on_the_method": {"known_error": "We have no test on magnets or on bands as narrow as its holes', whose masses depend strongly on the functional and the U, and whose real carriers often hop as small polarons."}}, "run_times": {"this_property": ["r²SCAN+U single point with band energies, 5 runs (20 atoms, 200 k-points, spin-polarised): from 48 s (bands at 320 k-points) to 75 s (bands at 265 k-points) on 16 vCPUs (AMD EPYC), summing to 4.9 min.", "BoltzTraP2, band interpolation and Boltzmann transport (20 atoms, 14 bands, 655 irreducible k-points): 18 s on 4 vCPUs (AMD EPYC).", "Together these used 79 vCPU-minutes."]}}